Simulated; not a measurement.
{"formula": "Sc4GeSiN", "space_group": "Cmcm", "property": "electric field gradients and quadrupole couplings", "method": {"name": "r²SCAN", "program": "dft", "known_error": "In our tests on 74 crystals, none a known magnet or with a U, 83 quadrupole couplings lay typically 10% from the measured ones, but small ones can be far off, and in four salts with nearly degenerate d orbitals Fe's Mössbauer splittings were mostly 1.6 to 3 times too large."}, "notes": ["The gradients are for atoms at rest. Vzz is the tensor's principal value of largest size. A coupling is the size of eQVzz/h, for the isotope's tabulated quadrupole moment Q (Stone, IAEA, INDC(NDS)-0833, 2021). A site's number counts its element's sites in the structure's order.", "The gradients are those of the magnetic state, whose order, uneven filling of the orbitals or slight distortion can give a site a gradient or an asymmetry that the structure's symmetry forbids. Where it makes a site's atoms differ, the largest is given. An NQR line leaves out the hyperfine field of that order, which would split it."], "caution": "Some of these results are doubtful; see the notes after them.", "values": {"sites": {"Sc1": {"Vzz_1e21_V_per_m2": -3.84, "asymmetry": 0.1, "Vzz_axis": "along b (towards a neighbouring N)", "isotope": "45Sc", "quadrupole_coupling_size_MHz": 20.4, "highest_NQR_line_MHz": 4.37}, "Sc2": {"Vzz_1e21_V_per_m2": -4.03, "asymmetry": 0.09, "Vzz_axis": "along b (towards a neighbouring N)", "isotope": "45Sc", "quadrupole_coupling_size_MHz": 21.4, "highest_NQR_line_MHz": 4.59}, "Sc3": {"Vzz_1e21_V_per_m2": -9.85, "asymmetry": 0.15, "Vzz_axis": "towards a neighbouring N", "isotope": "45Sc", "quadrupole_coupling_size_MHz": 52.4, "highest_NQR_line_MHz": 11.2}, "Ge": {"Vzz_1e21_V_per_m2": -3.99, "asymmetry": 0.01, "isotope": "73Ge", "quadrupole_coupling_size_MHz": 18.9, "highest_NQR_line_MHz": 3.15}, "Si": {"Vzz_1e21_V_per_m2": -1.58, "asymmetry": 0.03}, "N": {"Vzz_1e21_V_per_m2": 3.07, "asymmetry": 0.0, "isotope": "14N", "quadrupole_coupling_size_MHz": 1.52, "highest_NQR_line_MHz": 1.14}}}, "structure": {"cell": {"a": 5.976, "b": 14.241, "c": 5.975}, "sites": [["Sc", "4c", 0, 0.0845, 0.25], ["Sc", "4c", 0, 0.4144, 0.25], ["Sc", "8d", 0.25, 0.25, 0], ["Ge", "4c", 0, 0.6093, 0.25], ["Si", "4c", 0, 0.8894, 0.25], ["N", "4c", 0, 0.2509, 0.25]], "relaxed_in": "r²SCAN", "starting_structure": "a calculated one from the Alexandria database"}, "ground_state": {"method": "r²SCAN", "program": "dft", "energy_above_hull_meV_per_atom": 83, "magnetic_order": "ferromagnetic", "kind_of_order_is_decided_in_this_method": false}, "notes_on_the_results": {"notes": ["At Ge, Si and N, a coarser mesh of k-points may change the gradient by up to a quarter, or by 0.04 × 10²¹ V/m² where it is small.", "The remaining notes are on the crystal's structure and ground state.", "The magnetic order is undecided, since the lowest states are too close to rank with confidence. DFT often gives a metal weak moments that the real one lacks, so this one's may not be real."]}, "run_times": {"this_property": ["r²SCAN single point with electric field gradients, 2 runs (14 atoms, spin-polarised): 78 s (420 k-points) and 88 s (864 k-points) on 16 vCPUs (Intel Xeon)."]}}